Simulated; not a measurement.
{"formula": "Y8GaTe4Se3", "space_group": "R-3m", "property": "relaxed structure and formation energy", "method": {"name": "r²SCAN+rVV10", "program": "dft"}, "notes": ["A learned potential took the relaxation's first steps, and DFT finished it. No distortion of lower symmetry was looked for, except any that an order of spins or orbitals brings, so the crystal may be unstable against one.", "The values with spin–orbit coupling rest on a further run, with no atom moved. All the others leave it out.", "The hull is built from a list of measured and predicted phases of these elements, in the same method. Most of those were relaxed by a learned potential and then loosely by DFT, which in a few left the potential's cell as it was.", "In our tests the cohesive energies of 22 transition metals missed by 0.4 eV per atom on average, and a compound carries its elements' errors in proportion.", "The states at the Fermi level are averaged over about 0.1 eV.", "A label such as Y1 counts that element's sites, in the structure's order.", "Our list of phases has no other structure of this formula, so none was compared."], "structure": {"cell": {"a": 8.365, "c": 21.095}, "sites": [["Y", "6c", 0, 0, 0.2609], ["Y", "18h", 0.1626, 0.8374, 0.0731], ["Ga", "3a", 0, 0, 0], ["Te", "3b", 0, 0, 0.5], ["Te", "9d", 0.5, 0, 0.5], ["Se", "9e", 0.5, 0, 0]], "relaxed_in": "r²SCAN+rVV10", "before_relaxation": {"source": "a calculated one from the Alexandria database", "space_group": "R-3m", "cell": {"a": 8.417, "c": 21.237}, "sites": [["Y", "6c", 0, 0, 0.2608], ["Y", "18h", 0.1628, 0.8372, 0.0732], ["Ga", "3a", 0, 0, 0], ["Te", "3b", 0, 0, 0.5], ["Te", "9d", 0.5, 0, 0.5], ["Se", "9e", 0.5, 0, 0]]}}, "values": {"formation_energy_eV_per_atom": -1.693, "energy_above_hull_meV_per_atom": 13, "cohesive_energy_eV_per_atom": 5.19, "band_gap_eV": 0.0, "states_at_fermi_level_per_eV_per_atom": 0.29, "unenhanced_sommerfeld_coefficient_mJ_per_K2_per_mol_of_atoms": 0.69, "density_g_per_cm3": 5.96, "volume_Å3_per_atom": 26.63, "magnetic_order": "none", "formation_energy_with_spin_orbit_eV_per_atom": -1.688, "band_gap_with_spin_orbit_eV": 0.0, "states_at_fermi_level_with_spin_orbit_per_eV_per_atom": 0.29, "dimensions_of_bonding": 3, "is_polar": false, "nearest_neighbours_Å": {"Y–Ga": 2.82, "Y–Se": 2.86, "Y–Te": 3.1}, "neighbours": {"Y1": "3 Se at 2.86 Å and 3 Te at 3.13 Å [YSe₃Te₃ octahedron, angles 84 to 94°]", "Y2": "1 Ga at 2.82 Å, 2 Se at 2.89 Å and 3 Te (2 at 3.10 and 1 at 3.16 Å)", "Ga": "6 Y at 2.82 Å [octahedron]", "Te1": "6 Y at 3.16 Å", "Te2": "6 Y (4 at 3.10 and 2 at 3.13 Å)", "Se": "6 Y (2 at 2.86 and 4 at 2.89 Å)"}, "shortest_distances_of_other_pairs_Å": {"Y–Y": 3.88}, "lowest_mixture_of_other_formulas": [{"formula": "Y6GaTe3Se2", "space_group": "C2/m", "share_of_atoms": 0.75, "formation_energy_eV_per_atom": -1.658, "structure_is_from": "Alexandria"}, {"formula": "Y2TeSe", "space_group": "P6_3/mmc", "share_of_atoms": 0.25, "formation_energy_eV_per_atom": -1.85, "structure_is_by_analogy": true}], "energy_above_that_mixture_meV_per_atom": 13}, "notes_on_the_results": {"notes": ["Through its 3 Te and 3 Se, Y1 shares edges with 12 Y, and corners with 6 Y (Y–Se/Te–Y 180°). Through its 3 Te and 2 Se, Y2 shares edges with 8 Y, and corners with 9 Y (Y–Se/Te–Y 82 to 180°). That count leaves out Ga.", "The formation energy is relative to hcp Y (ferromagnetic in r²SCAN+rVV10, unlike the real metal; the moments lower that metal by about 40 meV per Y atom), α-Ga, trigonal Te and trigonal Se.", "No lower state came from starting with parallel spins."], "on_the_method": {"known_error": "On compounds with a large volume per atom in our tests, it missed measured formation enthalpies by 0.06 eV per atom and volumes by 1.7% on average. Its competing phases and elements may have used any of our builds. Put on one zero, their energies agreed within 0.13 meV per atom in nine of ten, but about one magnetic run in fifty ended in another state."}}, "run_times": {"relaxation_and_ground_state": ["The learned potential PET-MAD, first guess at the structure, which DFT may not use (16 atoms): 10 s on 4 vCPUs (Intel Xeon).", "r²SCAN+rVV10 single point, 2 runs (16 atoms): 13 s (108 k-points, light settings) and 34 s (3×3×3 k-mesh, spin-polarised) on 4 vCPUs (AMD EPYC).", "r²SCAN+rVV10 single point, 3 runs (16 atoms): from 12 s (108 k-points, spin-polarised, light settings) to 15 s (8×8×8 k-mesh) on 16 vCPUs (AMD EPYC), summing to 40 s.", "r²SCAN+rVV10 relaxation (16 atoms, 108 k-points, 5 steps): 14 s on 16 vCPUs (AMD EPYC).", "r²SCAN+rVV10 single point with band energies (16 atoms, 5×5×5 k-mesh, bands at 65 k-points): 20 s on 16 vCPUs (AMD EPYC).", "r²SCAN+rVV10 single point with density of states (16 atoms, 4×4×4 k-mesh, 8×8×8 k-mesh for the density of states): 16 s on 16 vCPUs (AMD EPYC).", "r²SCAN+rVV10+SOC single point with density of states (16 atoms, 4×4×4 k-mesh, 8×8×8 k-mesh for the density of states): 51 s on 16 vCPUs (AMD EPYC).", "Together these used 41 vCPU-minutes."]}}